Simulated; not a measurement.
{"formula": "Sr2V2OF10", "space_group": "Cmce", "property": "magnetic ground state among collinear orders", "method": {"name": "r²SCAN+U (U = 1 eV on V)", "program": "dft", "known_error": "On oxides and halides with a U in our tests, it told rightly whether a magnet has a net moment or is an antiferromagnet in 158 of 184, missed measured ordered moments by 0.3 μB on average, and gave an order to 10 of 11 that really have none. Its competing phases and elements may have used any of our builds. Put on one zero, their energies agreed within 0.13 meV per atom in nine of ten, but about one magnetic run in fifty ended in another state."}, "notes": ["The moments are spins alone, and a site's is that within a sphere whose radius is about 0.4 of its atom's shortest bond.", "A label such as V1 counts that element's sites, in the structure's order.", "The polarisation is averaged over about 0.1 eV.", "A U can give moments to a compound with one d electron that really has none, as it does the metal SrVO₃, and VO₂, whose ions really pair."], "caution": "Some of these results are doubtful; see the notes after them.", "structure": {"cell": {"a": 7.734, "b": 19.839, "c": 10.673}, "sites": [["Sr", "8e", 0.25, 0.217, 0.25], ["Sr", "8f", 0, 0.1187, 0.5423], ["V", "8e", 0.25, 0.0308, 0.25], ["V", "8f", 0, 0.1714, 0.9315], ["O", "8f", 0, 0.0936, 0.9472], ["F", "8f", 0, 0.0331, 0.2061], ["F", "8f", 0, 0.1799, 0.7532], ["F", "8f", 0, 0.1997, 0.1021], ["F", "8f", 0, 0.2173, 0.3933], ["F", "16g", 0.1929, 0.0324, 0.6313], ["F", "16g", 0.2031, 0.1033, 0.3624], ["F", "16g", 0.2376, 0.19, 0.9208]], "relaxed_in": "r²SCAN+U (U = 1 eV on V)", "starting_structure": "a calculated one from the Materials Project"}, "values": {"magnetic_order": "ferromagnetic", "kind_of_order_is_decided_in_this_method": false, "net_moment_μB_per_formula_unit": 2.0, "magnetisation_T": 0.11, "site_moments_μB": {"V1": 1.19, "V2": 0.37, "O": -0.08}, "spin_polarisation_at_fermi_level_percent": 100, "whole_band_gap_of_the_insulating_spin_eV": 5.17, "list_of_orders": [{"order": "parallel spins", "energy_meV_per_magnetic_atom": 0}, {"order": "spins opposed in none of the V1–V1 pairs at 3.87 Å, none of the V1–V2 pairs at 4.80 Å and all of the V2–V2 pairs at 5.18 Å", "energy_meV_per_magnetic_atom": 0.0}, {"order": "spins opposed in none of the V1–V1 pairs at 3.87 Å, all of the V1–V2 pairs at 4.80 Å and none of the V2–V2 pairs at 5.18 Å", "energy_meV_per_magnetic_atom": 0.2}, {"order": "spins opposed in all of the V1–V1 pairs at 3.87 Å, half of the V1–V2 pairs at 4.80 Å and none of the V2–V2 pairs at 5.18 Å", "energy_meV_per_magnetic_atom": 30}]}, "ground_state": {"method": "r²SCAN+U", "program": "dft", "energy_above_hull_meV_per_atom": 8}, "notes_on_the_results": {"notes": ["By their coarse meshes of k-points, the list's energies can be several meV off.", "The magnetic order is undecided, since the lowest states are too close to rank with confidence. One of them has opposed spins and no net moment, and the values are for another. The pairs that F bridges at over 140° are V–F–V at 3.87 Å (153°).", "This is the lowest state found from 26 collinear starts. The list's distances and energies, per V, are from rougher runs with fewer k-points, on the structure relaxed from parallel spins. With the full k-points, and relaxed only where that promised a gain, the best other state lies 0.1 meV per V higher. The list leaves out further states, from +0.2 up.", "The electrons with a U may settle in several states, and this is the lowest that a search found in this cell.", "The ground state's Fermi level lies about 0.8 eV above a gap of about 2.3 eV, with 8 electrons between them for every 60 atoms, and about 0.2 eV below a gap of about 1.0 eV, with 4 holes between them for every 60 atoms. It is a half-metal, with its gap in the minority spin.", "The crystal comes out as a metal with its U, which suits insulators: a U favours moments, and an order of charges or orbitals that would open a gap can be missed."]}}